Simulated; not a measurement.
{"formula": "RbV3O8", "space_group": "P2_1/m", "property": "band gap under pressure", "method": {"name": "r²SCAN, from cells of slightly less and more volume with the shape and atoms relaxed, at 0 K", "program": "dft", "known_error": "In our tests of r²SCAN on nine mostly stiff crystals without moments, the gap's dE/d ln V was on average 1.0 eV from the measured one and its dE/dP 7 meV per GPa, though a soft crystal's error per GPa can be many times that."}, "notes": ["The remaining notes are on the crystal's structure and ground state.", "In our tests on thirteen oxides of pentavalent V, the gap in r²SCAN was from 13% narrower than the measured one to 30% wider, and more often wider."], "caution": "Some of these results are doubtful; see the notes after them.", "structure": {"cell": {"a": 5.01, "b": 8.426, "c": 7.934, "beta": 97.01}, "sites": [["Rb", "2e", 0.0571, 0.25, 0.4391], ["V", "2e", 0.0768, 0.25, 0.9296], ["V", "4f", 0.4386, 0.5548, 0.1814], ["O", "2e", 0.4189, 0.25, 0.749], ["O", "2e", 0.8871, 0.25, 0.0759], ["O", "4f", 0.1138, 0.6006, 0.2237], ["O", "4f", 0.3186, 0.088, 0.9949], ["O", "4f", 0.435, 0.5627, 0.6729]], "relaxed_in": "r²SCAN", "starting_structure": "a calculated one from the Materials Project"}, "values": {"gap_slope_with_pressure_meV_per_GPa": 15.9, "gap_slope_with_log_volume_eV": -0.45, "least_direct_gap_slope_with_log_volume_eV": -0.21, "hydrostatic_bulk_modulus_GPa": 28.4}, "ground_state": {"method": "r²SCAN", "program": "dft", "energy_above_hull_meV_per_atom": 0, "band_gap_eV": 2.31, "magnetic_order": "none"}, "notes_on_the_results": {"notes": ["With 2% less and more volume (steps of 0.02 in ln V), and the shape and atoms relaxed, the pressure changes by +0.62 and −0.52 GPa, which is a bulk modulus of 28.4 GPa. Each 1% of volume changes a by 0.16%, b by 0.31% and c by 0.58%, and the angles too.", "The r²SCAN gap changes by +8 meV when squeezed and by −10 meV when stretched, so dE/d ln V is −0.45 eV and dE/dP is 15.9 meV per GPa.", "The least direct gap changes by +3 meV when squeezed and by −6 meV when stretched, so its dE/d ln V is −0.21 eV and its dE/dP is 7.5 meV per GPa. The two sides differ, so that slope is rough.", "A slope of under 1 eV in the volume is within the method's error, so even its sign is unsure.", "The remaining notes are on the crystal's structure and ground state.", "Learned potentials relaxed some other structures of this formula and put them higher, and DFT didn't calculate them, so one may still be lower."]}, "run_times": {"this_property": ["r²SCAN relaxation in a fixed cell, 7 runs (24 atoms, 144 k-points): from 11 s (2 steps) to 58 s (7 steps) on 16 vCPUs (AMD EPYC), summing to 4.0 min.", "r²SCAN single point with band energies, 3 runs (24 atoms, 36 k-points, bands at 56 k-points): 7 to 12 s each on 16 vCPUs (AMD EPYC), summing to 29 s.", "Together these used 72 vCPU-minutes."]}}